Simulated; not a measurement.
{"step": "SiH4* + F* → SiH3* + HF*", "face": "Mo(321)", "about": "Part of a network of reactions for the thermal atomic layer deposition of Mo on itself. The slab was cut from the crystal at rev-vdW-DF2's lattice (a = 3.149 Å), and is 8.2 Å thick, with its lowest 45% of atoms held. It has narrow (110) terraces, between close-packed steps. In rev-vdW-DF2's tests of this slab with Cl, CO and an adatom, a finer k-mesh than the energies' moved an energy of adsorption by up to 0.02 eV (0.9%), a wider cell (where the site was the same) by 0.010 eV (0.5%), and more held layers by 0.007 eV (0.4%), where the percentages are of those energies' mean size.", "method": "Plane-wave PAW DFT in our DFT code. rev-vdW-DF2 made the structures and vibrations, from starts that learned potentials proposed, and r²SCAN+rVV10, optB88-vdW and RPBE are single points on those structures. optB88-vdW is close kin to rev-vdW-DF2, so their agreement shows little, and RPBE has no dispersion, so it binds large fragments too weakly. A star marks what is adsorbed. Each fragment is alone in its cell on a clean face, where a film that grows is crowded and rough. Energies are electronic, with no zero-point energy unless they say so. The slab is Mo66, with its lowest 30 atoms held, in a cell of 1.11 nm² by 25 Å, with a dipole correction. Its k-mesh is 2×2 shifted for structures and 3×3 for energies, which are extrapolated from a Gaussian smearing of 0.2 eV. Each energy had a search for lower electronic states. rev-vdW-DF2's also tested for a magnet, and the other methods have spin only where it found one. Reactants and products are each at their lowest found, and apart, from runs that aren't among those timed here. For a metal complex that any cycle doses, a whole silane, H2, O2, O3 and N2O, that is only among the forms in which it lands from the gas.", "search": "The learned potential PET-MAD began 36 scans and 80 guesses with the bonds half made, and refined the lowest.", "known_errors": ["Against 9 binding energies of H, O and small molecules on Ru, Rh and Ir, derived from measurements, the mean absolute error was 0.33 eV (29% of the mean size) in rev-vdW-DF2, 0.49 (43%) in r²SCAN+rVV10, 0.33 (29%) in optB88-vdW and 0.29 (25%) in RPBE. In rev-vdW-DF2, all of them were too strong. RPBE's error is mostly that of NH₃ and two alkanes, which it binds too weakly or not at all. In rev-vdW-DF2, 7 differences between them of over 0.2 eV (0.61 on average) were 25% off, and 100% had the right sign. So rev-vdW-DF2 missed our pass mark (0.2 eV and 25%, with differences under 50% off and 85% right in sign). Trends between faces are barely tested. No measured case had a halogen, a precursor or a large ligand, or was on Mo or a compound.", "A random 162 steps were searched again on PET-MAD alone, about three times as hard and from another seed. In rev-vdW-DF2 its top was over 0.1 eV lower (about 14% of a typical barrier) in 24, and that much higher in 11. Only 10 of the lower ones were converged saddles that lead to the products, and those were at most 0.5 eV lower.", "As a test of the program alone, VASP made r²SCAN+rVV10 single points on the same structures for 1099 steps of smaller fragments without spin. Its barriers differed from our DFT code's by a mean 0.004 eV (0.6% of their mean size), and by at most 0.03."], "outcome": "Its barrier is unknown, which doesn't show that the step is slow. The search with the potential found no path from these reactants to these products.", "notes": ["SiH4* has no energy, as it relaxed to SiH2* + 2 H*."], "run_times": ["a search for a fragment's poses with the learned potential PET-MAD (71 atoms): 229 s on 16 vCPUs (AMD EPYC).", "a search for a step's saddles with the learned potential PET-MAD (72 atoms): 1,985 s on 16 vCPUs (AMD EPYC)."]}